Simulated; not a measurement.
{"formula": "Sn3N4", "space_group": "Fd-3m", "property": "dielectric response", "method": {"name": "r²SCAN perturbation theory, at 0 K", "program": "dft", "known_error": "In our tests against measurements, in r²SCAN, electronic permittivities of main-group and closed-shell compounds were typically 4% too high (65 crystals), and static ones under 20 were 4% off (85, mostly measured at room temperature)."}, "notes": ["In our tests on crystals that have gaps under 1.5 eV and no Pb or Bi, the electronic permittivity was up to 40% off.", "The indices and the reflectance, at normal incidence, hold well below the gap and above the vibrations, and the polarisability is by Clausius and Mossotti's relation.", "Tensors have x along a and y in the plane of a and b, and a Born tensor is that of the atom at its site's listed position, with a row for each direction of the field. An element's sites are numbered in the structure's order.", "The listed frequencies are harmonic, at Γ and transverse, with each degenerate set given once. Stability away from Γ wasn't calculated.", "The values leave out spin–orbit coupling."], "caution": "Some of these results are doubtful; see the notes after them.", "values": {"static_permittivity": 15.4, "electronic_permittivity": 7.25, "ionic_permittivity": 8.18, "refractive_index": 2.69, "principal_refractive_indices": [2.693, 2.693, 2.693], "birefringence": 0.0, "reflectance_below_the_gap": 0.21, "electronic_polarisability_Å3_per_formula_unit": 14.9, "static_permittivity_tensor": [[15.4, 0, 0], [0, 15.4, 0], [0, 0, 15.4]], "electronic_permittivity_tensor": [[7.25, 0, 0], [0, 7.25, 0], [0, 0, 7.25]], "born_charges_e": [{"site": "Sn1", "mean": 3.87}, {"site": "Sn2", "mean": 4.14, "tensor": [[4.14, 0.17, 0.17], [0.17, 4.14, 0.17], [0.17, 0.17, 4.14]]}, {"site": "N", "mean": -3.04, "tensor": [[-3.04, -0.34, -0.34], [-0.34, -3.04, -0.34], [-0.34, -0.34, -3.04]]}], "infrared_active_frequencies_cm-1": [157, 288, 419, 599], "permittivity_that_each_adds": [0.15, 0.0, 6.65, 1.38], "other_optical_frequencies_cm-1": [106, 174, 182, 333, 405, 416, 470, 522, 570, 621, 720, 740], "highest_polar_longitudinal_frequency_cm-1": 704}, "structure": {"origin_choice": 2, "cell": {"a": 9.037}, "sites": [["Sn", "8a", 0.125, 0.125, 0.125], ["Sn", "16d", 0.5, 0.5, 0.5], ["N", "32e", 0.259, 0.259, 0.259]], "relaxed_in": "r²SCAN", "starting_structure": "a calculated one from the Materials Project"}, "ground_state": {"method": "r²SCAN", "program": "dft", "energy_above_hull_meV_per_atom": 89, "magnetic_order": "none"}, "notes_on_the_results": {"notes": ["The k-mesh may be coarse for the vibrations. It wasn't refined further, since a small error in their forces would change the static permittivity by under 4%.", "The least direct gap is only 0.92 eV in r²SCAN, whose gaps are usually too narrow, so the electronic permittivity and the figures that grow with it may be too large. In our tests r²SCAN's ε∞ was 7% above measurement in GaAs, but 29% in Cu₂O, whose band edge has d states.", "Of the 8.18 that the ions add to the mean permittivity, 6.65 comes from the vibration at 419 cm⁻¹ (kinetic energy 85% N and 15% Sn) and 1.38 from that at 599 cm⁻¹ (94% N). The lowest vibration that adds 0.1 or more is at 157 cm⁻¹ (94% Sn), and adds 0.15. The polar vibrations' mean frequency, weighted by what each adds and taken over inverse squares, is 413 cm⁻¹.", "The lowest optical vibration's kinetic energy is 96% Sn, and the highest one's 100% N.", "The structure's symmetry forbids piezoelectricity.", "The remaining notes are on the crystal's structure and ground state.", "At its size, the gap in r²SCAN is typically 20 to 40% too narrow, by our tests, and can be under half the real one."]}, "run_times": {"this_property": ["r²SCAN DFPT Γ-point phonons, permittivity and Born charges with their ground state (14 atoms, 5×5×5 k-mesh, 7×7×7 k-mesh for the density and further k-points of its own for the field's response): 85 s on 4 vCPUs (AMD EPYC 9R45)."]}}